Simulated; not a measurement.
{"formula": "K2BaPbF8", "space_group": "P2/m", "property": "spin–orbit splittings at the band edges", "method": {"name": "r²SCAN with spin–orbit coupling", "program": "dft", "known_error": "In our tests on 11 semiconductors with no atom heavier than tellurium, r²SCAN's split-off energies were typically 5% under the measured ones (in Carrier and Wei, arXiv:cond-mat/0403409), while its gaps are usually too narrow, and its spin splittings have had only one test against measurement (Sakano et al., arXiv:1205.3005)."}, "notes": ["The bands, and so the gap, were made self-consistent with spin–orbit coupling, with no atom moved.", "The crystal has an inversion, which with time reversal keeps every level twofold, so no band's spins are split.", "Coordinates of k are in the reciprocal axes of the conventional cell.", "The remaining notes are on the crystal's structure and ground state.", "The gap of a halide in r²SCAN is typically 25 to 35% too narrow, by our tests."], "structure": {"cell": {"a": 4.267, "b": 8.188, "c": 6.101, "beta": 95.86}, "sites": [["K", "2i", 0, 0.2542, 0], ["Ba", "1g", 0.5, 0, 0.5], ["Pb", "1h", 0.5, 0.5, 0.5], ["F", "2m", 0.026, 0, 0.746], ["F", "2n", 0.0708, 0.5, 0.3021], ["F", "4o", 0.4389, 0.3013, 0.7117]], "relaxed_in": "r²SCAN", "starting_structure": "a calculated one from the Alexandria database"}, "values": {"r²SCAN_gap_without_the_coupling_eV": 2.7, "r²SCAN_gap_with_the_coupling_eV": 2.71, "valence_top_at": "zone-boundary point k = (0, 0.5, 0)", "conduction_bottom_at": "Γ", "valence_spin_splitting_meV": 0, "valence_spin_splitting_coefficient_α_eV_Å": 0, "conduction_spin_splitting_meV": 0, "conduction_spin_splitting_coefficient_α_eV_Å": 0}, "ground_state": {"method": "r²SCAN", "program": "dft", "energy_above_hull_meV_per_atom": 51, "magnetic_order": "none"}, "notes_on_the_results": {"notes": ["Without the coupling, neither edge is a threefold level that lies clear of the other bands, so no split-off energy is given."]}, "run_times": {"this_property": ["r²SCAN+SOC single point with band energies (12 atoms, 48 k-points, with a search for the band edges over many further k-points): 9 s on 16 vCPUs (Intel Xeon)."]}}